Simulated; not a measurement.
{"formula": "Li2Si", "space_group": "R-3m", "property": "electric field gradients and quadrupole couplings", "method": {"name": "r²SCAN", "program": "dft", "known_error": "In our tests on 74 crystals, 83 quadrupole couplings of various elements lay typically 10% from the measured ones, and within 25% four times in five, though small ones can be far off."}, "notes": ["The gradients are for atoms at rest. Vzz is the tensor's principal value of largest size. A coupling is the size of eQVzz/h, for the isotope's tabulated quadrupole moment Q (Stone, IAEA, INDC(NDS)-0833, 2021). A site's number counts its element's sites in the structure's order.", "The remaining notes are on the crystal's structure and ground state.", "A real form can lie above another if it is made at high pressure or temperature. DFT can also misrank two forms, as r²SCAN puts rutile above anatase, and hcp Co above bcc."], "caution": "Some of these results are doubtful; see the notes after them.", "values": {"sites": {"Li1": {"Vzz_1e21_V_per_m2": 0.01}, "Li2": {"Vzz_1e21_V_per_m2": -0.04, "asymmetry": 0.0, "Vzz_axis": "along c (along its bonds to Li and Si)", "isotope": "7Li", "quadrupole_coupling_size_MHz": 0.041, "highest_NQR_line_MHz": 0.021}, "Si": {"Vzz_1e21_V_per_m2": -2.72, "asymmetry": 0.0}}}, "structure": {"cell": {"a": 4.343, "c": 18.48}, "sites": [["Li", "6c", 0, 0, 0.1448], ["Li", "6c", 0, 0, 0.2949], ["Si", "6c", 0, 0, 0.4387]], "relaxed_in": "r²SCAN", "starting_structure": "a calculated one from the Materials Project"}, "ground_state": {"method": "r²SCAN", "program": "dft", "energy_above_hull_meV_per_atom": 37, "magnetic_order": "none"}, "notes_on_the_results": {"notes": ["At Si, a coarser mesh of k-points may change the gradient by up to a quarter, or by 0.04 × 10²¹ V/m² where it is small.", "At Li1 the asymmetry comes out as 0.00, with Vzz along c (towards a neighbouring Li), and 7Li's coupling and highest NQR line as 0.014 and 0.007 MHz. Only Vzz is given as a value, and it shows only that the gradient is near zero, since in a metal so small a one may be mostly the k-mesh's noise.", "The remaining notes are on the crystal's structure and ground state.", "Another structure of this formula, one from OQMD in space group C2/m, lies 32 meV per atom below the crystal."]}, "run_times": {"this_property": ["r²SCAN single point with electric field gradients (6 atoms, 5,324 k-points): 6 s on 16 vCPUs (AMD EPYC).", "r²SCAN single point with electric field gradients (6 atoms, 2,048 k-points): 9 s on 4 vCPUs (AMD EPYC).", "Together these used 2.2 vCPU-minutes."]}}